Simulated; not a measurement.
{"formula": "ScNb2Pd9", "space_group": "I4/mmm", "property": "relaxed structure and formation energy", "method": {"name": "r²SCAN", "program": "dft", "known_error": "On alloys and other crystals with few anions or none in our tests, it missed measured formation enthalpies by 0.05 eV per atom and volumes by 1.5% on average. Its competing phases and elements may have used any of our builds. Put on one zero, their energies agreed within 0.13 meV per atom in nine of ten, but about one magnetic run in fifty ended in another state."}, "notes": ["A learned potential took the relaxation's first steps, and DFT finished it. No distortion of lower symmetry was looked for, except any that an order of spins or orbitals brings, so the crystal may be unstable against one.", "The hull is built from a list of measured and predicted phases of these elements, in the same method. Most of those were relaxed by a learned potential and then loosely by DFT, which in a few left the potential's cell as it was.", "In our tests the cohesive energies of 22 transition metals missed by 0.4 eV per atom on average, and a compound carries its elements' errors in proportion.", "The states at the Fermi level are averaged over about 0.1 eV.", "A label such as Pd1 counts that element's sites, in the structure's order.", "The formation energy is relative to hcp Sc (ferromagnetic in r²SCAN, unlike the real metal; the moments lower that metal by about 40 meV per Sc atom), bcc Nb and fcc Pd (ferromagnetic in r²SCAN, unlike the real metal; the moments lower that metal by about 10 meV per Pd atom).", "Our list of phases has no other structure of this formula, so none was compared."], "structure": {"cell": {"a": 3.933, "c": 24.014}, "sites": [["Sc", "2a", 0, 0, 0], ["Nb", "4e", 0, 0, 0.334], ["Pd", "2b", 0, 0, 0.5], ["Pd", "4d", 0, 0.5, 0.25], ["Pd", "4e", 0, 0, 0.168], ["Pd", "8g", 0, 0.5, 0.0871]], "relaxed_in": "r²SCAN", "before_relaxation": {"source": "a calculated one, made by putting other elements into a structure from the Materials Project or the Crystallography Open Database and relaxing it with the learned potential PET-OMat", "space_group": "I4/mmm", "cell": {"a": 3.961, "c": 24.263}, "sites": [["Sc", "2a", 0, 0, 0], ["Nb", "4e", 0, 0, 0.3337], ["Pd", "2b", 0, 0, 0.5], ["Pd", "4d", 0, 0.5, 0.25], ["Pd", "4e", 0, 0, 0.1674], ["Pd", "8g", 0, 0.5, 0.0869]]}}, "values": {"formation_energy_eV_per_atom": -0.563, "energy_above_hull_meV_per_atom": 32, "cohesive_energy_eV_per_atom": 5.05, "band_gap_eV": 0.0, "states_at_fermi_level_per_eV_per_atom": 0.33, "unenhanced_sommerfeld_coefficient_mJ_per_K2_per_mol_of_atoms": 0.77, "density_g_per_cm3": 10.62, "volume_Å3_per_atom": 15.48, "magnetic_order": "none", "dimensions_of_bonding": 3, "is_polar": false, "nearest_neighbours_Å": {"Nb–Pd": 2.73, "Pd–Pd": 2.76, "Sc–Pd": 2.78}, "neighbours": {"Sc": "12 Pd (4 at 2.78 and 8 at 2.87 Å) [cuboctahedron]", "Nb": "12 Pd (4 at 2.73, 4 at 2.78 and 4 at 2.82 Å) [cuboctahedron]", "Pd1": "4 Sc at 2.78 Å and 8 Pd at 2.87 Å [cuboctahedron]", "Pd2": "8 Pd at 2.78 Å and 4 Nb at 2.82 Å [cuboctahedron]", "Pd3": "8 Pd (4 at 2.76 and 4 at 2.78 Å) and 4 Nb at 2.78 Å [cuboctahedron]", "Pd4": "2 Nb at 2.73 Å, 8 Pd (2 at 2.76, 4 at 2.78 and 2 at 2.87 Å) and 2 Sc at 2.87 Å [cuboctahedron]"}, "shortest_distances_of_other_pairs_Å": {"Sc–Sc": 3.93, "Nb–Nb": 3.93}, "lowest_mixture_of_other_formulas": [{"formula": "Sc2NbPd9", "space_group": "P4/mmm", "share_of_atoms": 0.5, "formation_energy_eV_per_atom": -0.749, "structure_is_from": "Alexandria"}, {"formula": "NbPd3", "space_group": "Pmmn", "share_of_atoms": 0.5, "formation_energy_eV_per_atom": -0.442, "structure_is_from": "the Materials Project"}], "energy_above_that_mixture_meV_per_atom": 32}, "notes_on_the_results": {"notes": ["No lower state came from starting with parallel or opposed spins."]}, "run_times": {"relaxation_and_ground_state": ["The learned potential PET-MAD, first guess at the structure, which DFT may not use (12 atoms): 12 s on 4 vCPUs (AMD EPYC).", "r²SCAN single point, 8 runs (12 atoms): from 10 s (200 k-points, light settings) to 28 s (243 k-points, spin-polarised, light settings) on 4 vCPUs, summing to 2.6 min.", "r²SCAN single point, 4 runs (24 atoms, 100 k-points, spin-polarised, light settings): 13 to 23 s each on 16 vCPUs (AMD EPYC), summing to 72 s.", "r²SCAN relaxation (12 atoms, 200 k-points, 4 steps): 6 s on 16 vCPUs (AMD EPYC).", "r²SCAN single point with band energies (12 atoms, 256 k-points, bands at 119 k-points): 10 s on 16 vCPUs (AMD EPYC).", "Together these used 35 vCPU-minutes."]}}